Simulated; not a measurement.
{"film": "amorphous In–Ga oxide (In:Ga = 2:1)", "defect": "an added water molecule", "series": "Water molecules in amorphous In–Ga oxide (In:Ga = 2:1), from site to site", "method": "Plane-wave PAW DFT in our DFT code, at the one k-point (¼, ¼, ¼) and at the film's own fixed lattice. r²SCAN found the structures, with the middle of a smooth cutoff at 330 eV in the searches and then at 540 eV. HSE06, DD-PBE0 and HISS are single points at those structures, at 510 eV. DD-PBE0 has 1/ε∞ = 0.259 of exact exchange, by the film's calculated ε∞, and HISS is a double range-separated hybrid. An even number of electrons was relaxed without spin, and then tested for a lower magnetic state in r²SCAN, but not in the hybrids. \"HSE06, relaxed\" is no single point, but has each structure converged again in HSE06. At each charge DFT relaxed starting structures about the site. Where a first round of those gave a form of the wanted sort, with an even number of electrons, a learned potential proposed more. The lowest form of that sort was taken, which needn't be the lowest in the cell. Where hops were searched, it then settled, step by step, into any lower minimum that it reaches with its charge kept, either over less than 0.2 eV or, if that minimum is no hop away, by a way no higher than its lowest hop. The film wasn't annealed about it. Only the neutral molecule was searched, whole or split into two hydroxyls. For those, each H in turn was also tried on every O within 6 Å of the chosen one, so they needn't be neighbours. The first starts lay within about 3.5 Å of the chosen O, and were followed wherever they relaxed to. No dispersion correction was added, which would lower a molecule's energy in the film. Its turning and rattling are treated as harmonic vibrations, which is crude in a wide void. A formation energy counts from the free molecule at rest. The edges are from a 2×2×2 mesh through Γ. Electrons that spread over more than a quarter of the atoms are the band's, and give no value. Atoms' charges and spins, lengths and harmonic wavenumbers are r²SCAN's, the last with all but the defect's own atoms held. A free energy adds the ideal gases, those atoms' modes and an O₂'s spin states, less the chosen O's three modes for each O of the film that those atoms include or replace, and no other change in the film's vibrations or edges. To see whether the glass itself had relaxed, each of r²SCAN's forms was undone and relaxed, which can miss a gain. A form one hop away wasn't, and may include one. It's the end of a hop that was recorded, and others may end lower. In, Ga and Zn count as bonded to O, F or N within 2.65, 2.35 and 2.5 Å, and to Cl within 0.35 more. Two anions are bonded within 2.1 Å, or 2.3 with Cl. A metal's count of O leaves out an added O₂. Its bond to O is broken or made if it passes that length by 0.15 Å on both sides. Coordinates are in Å from the middle of the defect's anions, or from the O that has most of a lone hole, as are a form's distances to the chosen site and to other forms. The film's change leaves out any atom that is added or taken out, with its bonds.", "film's_making": "The film is modelled by 8 cubic, periodic and stoichiometric cells of 180 atoms, with no surface and no hydrogen of their own. A learned potential cooled each from a melt, at 10 K/ps from 1,900 to 700 K, at no pressure. r²SCAN relaxed the cells to zero pressure, though a cube keeps a shear stress of about 1 GPa, and aged them: it put a vacancy (neutral, and +2) or a proton at each O, or a hydride beside each metal atom, relaxed, undid that and relaxed again, and kept any form that was over 0.04 eV lower with no O–O or metal–metal bond. A wider search can still find lower ones. A sputtered or ALD film isn't made so, and its structure may differ.", "known_errors": "At 30 sites of ten such defects in three compositions, r²SCAN's search was repeated with up to twice the starts and other random shakes. Of their 55 forms, 51 kept their energy within 0.05 eV. The other four differed by 0.3 to 0.5 eV (20 to 35% of r²SCAN's mean gap), two each way, so a search can miss a lower form. In cells four times as large, relaxed again in r²SCAN at the lower cutoff and with no new search, 55 formation energies moved by 0.13 eV, and 39 levels by 0.12 (root mean squares; both about 9% of that gap). Those of charged added O, of two holes and of two trapped electrons moved by up to 0.5. At the same structures, 16 r²SCAN levels differed in VASP by 0.04 eV, and 47 formation energies by 0.08 (root mean squares; 3 and 6% of that gap).", "lab_check": "No energy or level of this defect in an amorphous film was compared with a measurement, so those and their trends with composition are unchecked. In crystals, the enthalpies of making Zn(OH)₂, GaOOH and In(OH)₃ from their metals' oxides and water vapour were compared with measured ones, at 298 K and with r²SCAN's harmonic modes. HSE06's were 20% off (0.14 eV for each H₂O; a root mean square), within our bar of 0.2 eV, DD-PBE0's 19%, HISS's 18% and r²SCAN's 6%. HSE06's changes between metals were off by 97% of the measured changes (0.2 eV), which misses our bar of 50%, mostly as it binds GaOOH's water too weakly. The other hybrids' were about as far off, and r²SCAN's by 25%.", "cell": {"atoms": "In48 Ga24 O108", "side_Å": 13.19, "film's_density_g/cm³": 6.44}, "site": "cell 4, site 137, an O that was chosen beside its cell's widest void", "cell's_gap_eV": {"r²SCAN": 1.5, "HSE06": 2.51, "DD-PBE0": 3.29, "HISS": 3.47, "HSE06, relaxed": 2.59}, "charges": [{"charge": "0", "starting_structures": "190", "it_is": "two hydroxyls", "its_anions": [{"atom": "O", "its_metals_(and_how_many_O_each_has)": "In at 2.12 Å (6 O), In at 2.27 Å (6 O), In at 2.50 Å (6 O)", "Bader_charge_e": -1.27}, {"atom": "O", "its_metals_(and_how_many_O_each_has)": "Ga at 1.99 Å (5 O), In at 2.12 Å (6 O)", "Bader_charge_e": -1.26}], "hydrogen": [{"nearest_O_Å": 0.988, "next_O_Å": 1.69, "between_those_O_Å": 2.66, "nearest_O's_metals": "Ga at 1.99 Å (5 O), In at 2.12 Å (6 O)", "other_H_Å": 3.471, "Bader_charge_e": 0.61}, {"nearest_O_Å": 0.978, "next_O_Å": 2.14, "between_those_O_Å": 3.08, "nearest_O's_metals": "In at 2.12 Å (6 O), In at 2.27 Å (6 O), In at 2.50 Å (6 O)", "other_H_Å": 3.471, "Bader_charge_e": 0.61}], "from_the_chosen_site_Å": 1.23, "film's_change": {"furthest_move": "O by 0.40 Å"}, "atoms_within_3.5_Å_xyz": "O -0.20 -0.79 1.03; O 0.20 0.79 -1.03; H 0.71 -0.49 1.22; In -0.38 -1.20 -1.43; H 0.63 1.17 -1.83; Ga -1.52 1.74 -0.74; O -2.18 -0.04 -1.35; O -2.08 1.63 1.02; O 2.35 0.83 1.64; In -1.59 0.11 2.58; O -1.80 -2.58 -0.68; In -0.92 -2.69 1.61; O 2.97 0.37 -1.59; In 1.11 2.42 2.24", "its_own_atoms'_wavenumbers_cm⁻¹": [3521, 3216, 1207, 938, 913, 743, 503, 453, 414, 304, 272, 236], "formation_energy_eV": {"r²SCAN": -1.45, "HSE06": -1.12, "DD-PBE0": -1.15, "HISS": -1.25, "HSE06, relaxed": -1.1}, "to_add_for_a_free_energy_eV": {"against": "0.01 bar of H₂O", "100 °C": 0.87}, "lowest_form_of_the_other_sort": {"it_is": "a whole molecule", "its_anions": [{"atom": "O", "its_metals_(and_how_many_O_each_has)": "In at 2.16 Å (6 O)", "Bader_charge_e": -1.29}], "hydrogen": [{"nearest_O_Å": 0.997, "next_O_Å": 1.69, "between_those_O_Å": 2.46, "nearest_O's_metals": "In at 2.16 Å (6 O)", "other_H_Å": 1.651, "Bader_charge_e": 0.64}, {"nearest_O_Å": 1.044, "next_O_Å": 1.39, "between_those_O_Å": 2.43, "nearest_O's_metals": "In at 2.16 Å (6 O)", "other_H_Å": 1.651, "Bader_charge_e": 0.65}], "from_the_chosen_site_Å": 2.33, "film's_change": {"furthest_move": "O by 0.18 Å"}, "its_own_atoms'_wavenumbers_cm⁻¹": [3153, 2234, 1571, 1233, 1016, 750, 433, 273, 240], "formation_energy_eV": {"r²SCAN": -0.99, "HSE06": -0.73, "DD-PBE0": -0.75, "HISS": -0.89}, "to_add_for_a_free_energy_eV": {"against": "0.01 bar of H₂O", "100 °C": 0.83}}}], "two_hydroxyls_over_the_whole_molecule_eV": {"r²SCAN": -0.46, "HSE06": -0.39, "DD-PBE0": -0.4, "HISS": -0.36}, "notes": ["In the form of the other sort, relaxing in HSE06 led to another structure, with a move of 0.8 Å, so that has no value."], "note_on_the_runs": "A run of rough relaxations has up to four, with the time of all and the steps of the longest.", "run_times": ["rough r²SCAN relaxations of a search, in our DFT code, 51 runs (180 to 183 atoms): 69 to 2,828 s each on 4 vCPUs (AMD EPYC, Intel Xeon).", "relaxations with a learned potential, and not DFT (183 atoms): 12 s on one shared H100.", "r²SCAN relaxation and single point, in our DFT code, 2 runs (183 atoms): 184 to 780 s each on 8 vCPUs (AMD EPYC, Intel Xeon).", "single points in HSE06, DD-PBE0, HISS, with the search for lower states, in our DFT code, 2 runs (183 atoms): 44 to 50 s each on one H100.", "HSE06 relaxation and single point, in our DFT code, 2 runs (183 atoms): 29 to 54 s each on one H100.", "r²SCAN force constants by finite differences, in our DFT code, 3 runs (180 to 183 atoms): 262 to 1,291 s each on 8 vCPUs (AMD EPYC, Intel Xeon).", "the molecule H₂O in each method, with its modes, in our DFT code (3 atoms): 230 s on 8 vCPUs (AMD EPYC).", "rough r²SCAN relaxations of a search, in our DFT code (180 atoms): 8 s on one H200.", "r²SCAN relaxation and single point, in our DFT code (180 atoms): 13 s on one H200.", "single points in HSE06, DD-PBE0, HISS, with the search for lower states, in our DFT code (180 atoms): 53 s on one H200.", "HSE06 relaxation and single point, in our DFT code (180 atoms): 27 s on one H200.", "single points in r²SCAN, HSE06, DD-PBE0, HISS, with the search for lower states, in our DFT code (180 atoms): 131 s on one H200.", "single points in HSE06, with the search for lower states, in our DFT code (180 atoms): 43 s on one H200."]}